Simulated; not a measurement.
{"formula": "BaUTe6", "space_group": "P2_1/c", "property": "effective masses", "method": {"name": "r²SCAN+rVV10 without spin–orbit coupling or phonons, as the bare bands' conductivity masses, averaged over each edge's carriers at 300 K", "program": "The DFT code and BoltzTraP2 26.3.1", "known_error": "We have no test on magnets or on f bands, whose masses depend strongly on the functional."}, "notes": ["A carrier's mass is the harmonic mean over directions.", "The distance to the next band is the least at one k-point, among the states within 0.1 eV of the edge.", "The moments are held in their order, which a real crystal may have lost at 300 K. Another order, even of nearly the same energy, can halve or double a heavy mass.", "Values are capped at 50 mₑ. A heavier mass is only rough, and the interpolation's noise can make it far too light.", "In reality an actinide's 5f bands are much changed by spin–orbit coupling and by correlation, which are left out, so the figures for any edge that is made of them are only a rough guide.", "The remaining notes are on the crystal's structure and ground state.", "A partly filled 5f shell has several states in r²SCAN, and a calculation can end in one that is up to 0.1 eV per atom above the lowest, with another gap and another ranking of the magnetic orders.", "The ground state's moments on uranium are the spins alone, without the orbital moments that spin–orbit coupling brings. The real moments on uranium, and their order, may be quite different, or they may vanish.", "r²SCAN+rVV10 can choose the wrong magnetic order, or give one to a crystal that really has none."], "caution": "Some of these results are doubtful; see the notes after them.", "structure": {"cell": {"a": 8.932, "b": 15.152, "c": 8.129, "beta": 91.77}, "sites": [["Ba", "4e", 0.2385, 0.0912, 0.2704], ["U", "4e", 0.2734, 0.7486, 0.6154], ["Te", "4e", 0.0006, 0.7357, 0.8552], ["Te", "4e", 0.0264, 0.6006, 0.6126], ["Te", "4e", 0.1757, 0.5507, 0.1144], ["Te", "4e", 0.3897, 0.6023, 0.3663], ["Te", "4e", 0.3903, 0.1929, 0.8733], ["Te", "4e", 0.4232, 0.6133, 0.8734]], "relaxed_in": "r²SCAN+rVV10", "starting_structure": "a calculated one from the Materials Project"}, "values": {"electron_mass_mₑ": 2.4, "electron_masses_by_direction_mₑ": {"along c": 0.95, "along b": 5.5, "normal to the bc plane": "over 50"}, "electron_density_of_states_mass_mₑ": 2.6, "effective_density_of_conduction_states_at_300_K_per_cm3": 1.1e+20, "distance_to_the_next_conduction_band_of_its_spin_eV": 0.0, "hole_mass_mₑ": 2.8, "hole_masses_by_direction_mₑ": {"along c": 0.97, "along b": 24, "normal to the bc plane": "over 50"}, "hole_density_of_states_mass_mₑ": 5.5, "effective_density_of_valence_states_at_300_K_per_cm3": 3.3e+20, "distance_to_the_next_valence_band_of_its_spin_eV": 0.0}, "ground_state": {"method": "r²SCAN+rVV10", "program": "dft", "energy_above_hull_meV_per_atom": 11, "magnetic_order": "antiferromagnetic"}, "notes_on_the_results": {"notes": ["Electrons: 0.95 mₑ along c, 5.53 along b and 55 normal to the bc plane, with a harmonic mean of 2.40. Their density-of-states mass, with all bands and valleys, is 2.62 mₑ. At the edge's own wavevector, the next band of its spin lies 0.07 eV higher. Among the states within 0.1 eV of the edge, that vertical distance falls to zero.", "Holes: 0.97 mₑ along c, 24.5 along b and 70 normal to the bc plane, with a harmonic mean of 2.77. Their density-of-states mass, with all bands and valleys, is 5.54 mₑ. At the edge's own wavevector, the next band of its spin lies 0.01 eV lower. Among the states within 0.1 eV of the edge, that vertical distance falls to zero.", "The gap of these bands, 0.30 eV, is well under HSE06's, 1.37, so their edges may be other states than the real ones, or have other shapes.", "The magnetic cell is twice as large as the crystal's primitive cell. That folds the bands, so the next band can be the same one, brought from another wavevector.", "The remaining notes are on the crystal's structure and ground state.", "The ground state's band edges weren't searched for again with spin–orbit coupling, so its gap with that may be too wide.", "In r²SCAN+rVV10, a gap as narrow as this crystal's is often half the real one, or less."]}, "run_times": {"this_property": ["r²SCAN+rVV10 single point with band energies, 7 runs (64 atoms, 20 k-points, spin-polarised): from 4.8 min (bands at 14 k-points) to 60 min (bands at 160 k-points) on 16 vCPUs, summing to 2.5 h.", "BoltzTraP2, band interpolation and Boltzmann transport (64 atoms, 40 bands, 219 irreducible k-points): 4 s on 4 vCPUs (AMD EPYC).", "Together these used 40 vCPU-hours."]}}